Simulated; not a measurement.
{"formula": "CaNi4O8", "space_group": "R-3m", "property": "a calculation that gave no result", "of": {"calculation": "a core-hole calculation", "settings": {"element": "Ni", "functional": "hse06"}}, "method": {"name": "a core-hole calculation in HSE06, for the crystal as relaxed in r²SCAN+U (U = 2.4 eV on Ni)", "program": "dft"}, "notes": ["The remaining notes are on the crystal's structure and ground state.", "In our tests on oxides of divalent Mn or Ni, the gap in r²SCAN with a U was mostly too narrow, by up to 1.8 eV.", "r²SCAN+U can choose the wrong magnetic order, or give one to a crystal that really has none."], "structure": {"cell": {"a": 5.662, "c": 16.746}, "sites": [["Ca", "3a", 0, 0, 0], ["Ni", "3b", 0, 0, 0.5], ["Ni", "9d", 0.5, 0, 0.5], ["O", "6c", 0, 0, 0.2233], ["O", "18h", 0.1557, 0.8443, 0.1073]], "relaxed_in": "r²SCAN+U (U = 2.4 eV on Ni)", "starting_structure": "a calculated one from the Materials Project"}, "ground_state": {"method": "r²SCAN+U", "program": "dft", "energy_above_hull_meV_per_atom": 24, "magnetic_order": "antiferromagnetic"}, "notes_on_the_results": {"notes": ["The DFT code gave no binding energy, since with the hole the supercell's moments or occupations changed by more than it allows for a hole."]}, "run_times": {"this_calculation": ["HSE06 single point (26 atoms, 36 k-points, spin-polarised): 92 s on 16 vCPUs (AMD EPYC).", "PBEsol+U DFPT permittivity and Born charges with their ground state (26 atoms, 98 k-points, 128-point k-mesh for the field's response in a reduced basis, spin-polarised): 8.4 min on 32 vCPUs (AMD EPYC).", "pydefect, image-charge correction: 2 s on 4 vCPUs (AMD EPYC).", "HSE06 ΔSCF core-level binding energy from a ground state and a core-hole run (78 atoms, 12 k-points, spin-polarised): 71 min on 32 vCPUs (Intel Xeon).", "HSE06 ΔSCF core-level binding energy from a ground state and a core-hole run, with its final state rejected (78 atoms, 12 k-points, spin-polarised): 3.8 h on 32 vCPUs (Intel Xeon).", "Together these used 165 vCPU-hours."]}}